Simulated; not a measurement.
{"formula": "Sr2CeNpAs4", "space_group": "P2/m", "property": "effective masses", "method": {"name": "r²SCAN+rVV10 without spin–orbit coupling or phonons, as the bare bands' conductivity masses, averaged over each edge's carriers at 300 K", "program": "The DFT code and BoltzTraP2 26.3.1", "known_error": "We have no test on magnets or on bands as narrow as its electrons', whose masses depend strongly on the functional, and whose real carriers often hop as small polarons."}, "notes": ["A carrier's mass is the harmonic mean over directions.", "The distance to the next band is the least at one k-point, among the states within 0.1 eV of the edge.", "The moments are held in their order, which a real crystal may have lost at 300 K. Another order, even of nearly the same energy, can halve or double a heavy mass.", "Values are capped at 50 mₑ. A heavier mass is only rough, and the interpolation's noise can make it far too light.", "In reality an actinide's 5f bands are much changed by spin–orbit coupling and by correlation, which are left out, so the figures for any edge that is made of them are only a rough guide.", "The remaining notes are on the crystal's structure and ground state.", "r²SCAN leaves the 4f electron of trivalent Ce at the Fermi level, which can make an insulator a metal. A partly filled 4f shell has several states in r²SCAN, and a calculation can end in one that is up to 0.1 eV per atom above the lowest.", "A partly filled 5f shell has several states in r²SCAN, and a calculation can end in one that is up to 0.1 eV per atom above the lowest, with another gap and another ranking of the magnetic orders.", "The ground state's moments on neptunium are the spins alone, without the orbital moments that spin–orbit coupling brings. The real moments on neptunium, and their order, may be quite different, or they may vanish.", "r²SCAN+rVV10 can choose the wrong magnetic order, or give one to a crystal that really has none."], "caution": "Some of these results are doubtful; see the notes after them.", "structure": {"cell": {"a": 7.427, "b": 4.286, "c": 7.477, "beta": 109.3}, "sites": [["Sr", "1a", 0, 0, 0], ["Sr", "1e", 0.5, 0.5, 0], ["Ce", "1f", 0, 0.5, 0.5], ["Np", "1g", 0.5, 0, 0.5], ["As", "2m", 0.2423, 0, 0.7196], ["As", "2n", 0.2625, 0.5, 0.2811]], "relaxed_in": "r²SCAN+rVV10", "starting_structure": "a calculated one from the Alexandria database"}, "values": {"electron_mass_mₑ": 39, "electron_masses_by_direction_mₑ": {"along b": 27, "along c": 28, "normal to the bc plane": "over 50"}, "electron_density_of_states_mass_mₑ": 16, "effective_density_of_conduction_states_at_300_K_per_cm3": 1.6e+21, "distance_to_the_next_conduction_band_of_its_spin_eV": 0.0, "hole_mass_mₑ": 1.1, "hole_masses_by_direction_mₑ": {"at 2° from c": 0.75, "along b": 0.8, "at 2° from the normal to the bc plane": 5.5}, "hole_density_of_states_mass_mₑ": 1.0, "effective_density_of_valence_states_at_300_K_per_cm3": 2.7e+19, "distance_to_the_next_valence_band_of_its_spin_eV": 0.15}, "ground_state": {"method": "r²SCAN+rVV10", "program": "dft", "energy_above_hull_meV_per_atom": 2, "magnetic_order": "antiferromagnetic"}, "notes_on_the_results": {"notes": ["Electrons: 27.3 mₑ along b, 28.5 along c and 230 normal to the bc plane, with a harmonic mean of 39.4. Their density-of-states mass, with all bands and valleys, is 16.0 mₑ. At the edge's own wavevector, the next band of its spin lies 0.07 eV higher. Among the states within 0.1 eV of the edge, that vertical distance falls to zero.", "HSE06 leaves no gap, so the real crystal may be a semimetal without these band edges.", "The conduction band may be cerium's 4f, which r²SCAN misplaces.", "The magnetic cell is twice as large as the crystal's primitive cell. That folds the bands, so the next band can be the same one, brought from another wavevector.", "The remaining notes are on the crystal's structure and ground state.", "At its size, the gap in r²SCAN+rVV10 is typically 20 to 40% too narrow, by our tests, and can be under half the real one.", "Its Ce comes out tetravalent, with no moment, which is doubtful in a compound without N, O, F or Cl: in our tests Ce was trivalent in all 30 such compounds that had a gap and a measured structure, though most of their formulas ask for that. So the real crystal, if it exists, may have moments on Ce, and then a narrower gap or none, whatever the method's usual error."]}, "run_times": {"this_property": ["r²SCAN+rVV10 single point with band energies, 5 runs (16 atoms, 100 k-points, spin-polarised): from 91 s (bands at 39 k-points) to 4.8 min (bands at 230 k-points) on 16 vCPUs, summing to 15 min.", "BoltzTraP2, band interpolation and Boltzmann transport (16 atoms, 48 bands, 427 irreducible k-points): 12 s on 4 vCPUs (Intel Xeon).", "Together these used 4.1 vCPU-hours."]}}